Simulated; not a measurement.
{"formula": "Ba2Au4In3Sb", "space_group": "P-4m2", "property": "relaxed structure and formation energy", "method": {"name": "r²SCAN", "program": "dft", "known_error": "On alloys and other crystals with few anions or none in our tests, it missed measured formation enthalpies by 0.05 eV per atom and volumes by 1.5% on average. Its competing phases and elements may have used any of our builds. Put on one zero, their energies agreed within 0.13 meV per atom in nine of ten, but about one magnetic run in fifty ended in another state."}, "notes": ["A learned potential took the relaxation's first steps, and DFT finished it. No distortion of lower symmetry was looked for, except any that an order of spins or orbitals brings, so the crystal may be unstable against one.", "The values with spin–orbit coupling rest on a further run, with no atom moved. All the others leave it out.", "The hull is built from a list of measured and predicted phases of these elements, in the same method. Most of those were relaxed by a learned potential and then loosely by DFT, which in a few left the potential's cell as it was.", "In our tests the cohesive energies of 22 transition metals missed by 0.4 eV per atom on average, and a compound carries its elements' errors in proportion.", "The states at the Fermi level are averaged over about 0.1 eV.", "A label such as Au1 counts that element's sites, in the structure's order.", "Our list of phases has no other structure of this formula, so none was compared."], "values": {"formation_energy_eV_per_atom": -0.643, "energy_above_hull_meV_per_atom": 89, "cohesive_energy_eV_per_atom": 3.39, "band_gap_eV": 0.0, "states_at_fermi_level_per_eV_per_atom": 0.63, "unenhanced_sommerfeld_coefficient_mJ_per_K2_per_mol_of_atoms": 1.49, "density_g_per_cm3": 9.53, "volume_Å3_per_atom": 26.64, "magnetic_order": "none", "formation_energy_with_spin_orbit_eV_per_atom": -0.65, "band_gap_with_spin_orbit_eV": 0.0, "states_at_fermi_level_with_spin_orbit_per_eV_per_atom": 0.62, "dimensions_of_bonding": 3, "is_polar": false, "nearest_neighbours_Å": {"Au–In": 2.73, "Au–Sb": 2.86, "Ba–Au": 3.64}, "neighbours": {"Ba": "8 Au (4 at 3.64 and 4 at 3.75 Å), 7 In (2 at 3.70, 4 at 3.78 and 1 at 3.92 Å) and 2 Sb at 3.70 Å", "Au1 and Au2": "4 In at 2.78 Å, 4 Au at 3.51 Å and 4 Ba at 3.64 Å", "Au3": "3 In (1 at 2.73 and 2 at 2.86 Å), 2 Sb at 2.86 Å and 4 Ba at 3.75 Å", "In1": "4 Au at 2.86 Å, 4 Sb at 3.51 Å and 4 Ba at 3.70 Å", "In2": "5 Au (1 at 2.73 and 4 at 2.78 Å) and 5 Ba (4 at 3.78 and 1 at 3.92 Å)", "Sb": "4 Au at 2.86 Å, 4 In at 3.51 Å and 4 Ba at 3.70 Å [distorted cuboctahedron]"}, "lowest_mixture_of_other_formulas": [{"formula": "BaAu3In3", "space_group": "Pmmn", "share_of_atoms": 0.7, "formation_energy_eV_per_atom": -0.584, "structure_is_by_analogy": true}, {"formula": "BaAuSb", "space_group": "P6_3/mmc", "share_of_atoms": 0.3, "formation_energy_eV_per_atom": -1.077, "structure_is_from": "the Materials Project"}], "energy_above_that_mixture_meV_per_atom": 89}, "structure": {"cell": {"a": 4.961, "c": 10.824}, "sites": [["Ba", "2g", 0, 0.5, 0.2466], ["Au", "1a", 0, 0, 0], ["Au", "1b", 0.5, 0.5, 0], ["Au", "2g", 0, 0.5, 0.6321], ["In", "1c", 0.5, 0.5, 0.5], ["In", "2g", 0, 0.5, 0.8847], ["Sb", "1d", 0, 0, 0.5]], "relaxed_in": "r²SCAN", "before_relaxation": {"source": "a calculated one from the Alexandria database", "space_group": "P-4m2", "cell": {"a": 5.051, "c": 10.796}, "sites": [["Ba", "2g", 0, 0.5, 0.2458], ["Au", "1a", 0, 0, 0], ["Au", "1b", 0.5, 0.5, 0], ["Au", "2g", 0, 0.5, 0.6311], ["In", "1c", 0.5, 0.5, 0.5], ["In", "2g", 0, 0.5, 0.8857], ["Sb", "1d", 0, 0, 0.5]]}}, "notes_on_the_results": {"notes": ["The formation energy is relative to bcc Ba, fcc Au, tetragonal In and rhombohedral Sb.", "No lower state came from starting with parallel spins."]}, "run_times": {"relaxation_and_ground_state": ["The learned potential PET-MAD, first guess at the structure, which DFT may not use (10 atoms): 12 s on 4 vCPUs (AMD EPYC).", "r²SCAN single point, 5 runs (10 atoms): from 15 s (128 k-points, light settings) to 76 s (384 k-points) on 4 vCPUs, summing to 2.6 min.", "r²SCAN relaxation (10 atoms, 144 k-points, 5 steps): 12 s on 16 vCPUs (Intel Xeon).", "r²SCAN single point with band energies (10 atoms, 192 k-points, bands at 104 k-points): 12 s on 16 vCPUs (AMD EPYC).", "r²SCAN single point with density of states (10 atoms, 64 k-points, 512-point k-mesh for the density of states): 26 s on 4 vCPUs (AMD EPYC).", "r²SCAN+SOC single point with density of states (10 atoms, 64 k-points, 512-point k-mesh for the density of states): 51 s on 16 vCPUs (Intel Xeon).", "Together these used 33 vCPU-minutes."]}}